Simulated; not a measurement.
{"series": "Ions by the loss of OSiMe3 from Si(OSiMe3)X2, in the gas", "what_changes": "the ligand X", "about": "These values are gathered from the members' own records, and the series may have further members that aren't given here. A pair of members is compared in the methods that have both. The methods disagree on it if two put it in opposite orders, each by more than any stated margin, and it's otherwise too close to tell if one is within that margin. Signs are counted likewise. A percentage is null where the mean size is within the margin. Agreement between methods doesn't show that they're right.", "quantities": [{"quantity": "the threshold at 0 K of dissociative attachment, with the electron on what is lost, in eV", "methods_and_checks": ["A threshold is the least energy that an electron has to bring for the parts at rest, with no barrier or resonance calculated, and a negative one means that the step gives out energy. Single points in PySCF, in a triple-zeta basis with diffuse functions (quadruple zeta for CCSD(T)), on ωB97X-D3(BJ) structures, with a shared spin–orbit shift and, unless the value is vertical, zero-point energy. A member may never have been made. Each ion has the lowest form that any start reached. Other isomers weren't searched for, and may lie lower. Thresholds of attachment aren't checked against measurements."], "members": [{"member": "e⁻ + SiH2(OSiMe3) → SiH2 + OSiMe3⁻ (X = H)", "ωB97M-V": 1.46, "PBE0-D3(BJ)": 1.8, "r²SCAN-D4": 1.87, "B2GP-PLYP-D3(BJ)": 1.68, "CCSD(T)": 1.49}, {"member": "e⁻ + SiMe2(OSiMe3) → SiMe2 + OSiMe3⁻ (X = Me)", "ωB97M-V": 1.52, "PBE0-D3(BJ)": 1.84, "r²SCAN-D4": 1.9, "B2GP-PLYP-D3(BJ)": 1.73, "CCSD(T)": 1.56}, {"member": "e⁻ + SiF2(OSiMe3) → SiF2 + OSiMe3⁻ (X = F)", "ωB97M-V": 0.59, "PBE0-D3(BJ)": 0.99, "r²SCAN-D4": 1.08, "B2GP-PLYP-D3(BJ)": 0.87, "CCSD(T)": 0.71}, {"member": "e⁻ + SiCl2(OSiMe3) → SiCl2 + OSiMe3⁻ (X = Cl)", "ωB97M-V": 0.82, "PBE0-D3(BJ)": 1.16, "r²SCAN-D4": 1.21, "B2GP-PLYP-D3(BJ)": 1.06, "CCSD(T)": 0.89}], "agreement": {"margin": 0.05, "all methods": {"on_each_member's_sign": {"agree": 4, "disagree": 0}, "on_each_pair's_order": {"agree": 5, "disagree": 0, "too_close_to_tell": 1}}, "PBE0-D3(BJ) against ωB97M-V": {"on_each_member's_sign": {"agree": 4, "disagree": 0}, "on_each_pair's_order": {"agree": 5, "disagree": 0, "too_close_to_tell": 1}, "mean_difference": 0.35, "mean_absolute_difference_as_percent_of_the_mean_size": 31.9, "mean_absolute_difference_in_changes_between_members_as_percent_of_their_mean_size": 7.0}, "r²SCAN-D4 against ωB97M-V": {"on_each_member's_sign": {"agree": 4, "disagree": 0}, "on_each_pair's_order": {"agree": 5, "disagree": 0, "too_close_to_tell": 1}, "mean_difference": 0.418, "mean_absolute_difference_as_percent_of_the_mean_size": 38.0, "mean_absolute_difference_in_changes_between_members_as_percent_of_their_mean_size": 10.2}, "B2GP-PLYP-D3(BJ) against ωB97M-V": {"on_each_member's_sign": {"agree": 4, "disagree": 0}, "on_each_pair's_order": {"agree": 5, "disagree": 0, "too_close_to_tell": 1}, "mean_difference": 0.238, "mean_absolute_difference_as_percent_of_the_mean_size": 21.6, "mean_absolute_difference_in_changes_between_members_as_percent_of_their_mean_size": 6.7}, "CCSD(T) against ωB97M-V": {"on_each_member's_sign": {"agree": 4, "disagree": 0}, "on_each_pair's_order": {"agree": 6, "disagree": 0}, "mean_difference": 0.065, "mean_absolute_difference_as_percent_of_the_mean_size": 5.9, "mean_absolute_difference_in_changes_between_members_as_percent_of_their_mean_size": 8.7}}}, {"quantity": "the threshold at 0 K of dissociative ionisation, in eV", "methods_and_checks": ["A threshold is the least energy that an electron has to bring for the parts at rest, with no barrier or resonance calculated, and a negative one means that the step gives out energy. Single points in PySCF, in a triple-zeta basis with diffuse functions (quadruple zeta for CCSD(T)), on ωB97X-D3(BJ) structures, with a shared spin–orbit shift and, unless the value is vertical, zero-point energy. A member may never have been made. Each ion has the lowest form that any start reached. Other isomers weren't searched for, and may lie lower. The check that follows covers only the members that are marked as within it. On 16 measured thresholds of dissociative ionisation (of halomethanes, three hydrides and three carbonyls), ωB97M-V is off by a mean of 0.25 eV (2.1%), which passes the limit of 3% that was set beforehand, as do its trends."], "members": [{"member": "e⁻ + SiH2(OSiMe3) → SiH2⁺ + OSiMe3 + 2 e⁻ (X = H)", "ωB97M-V": 13.4, "PBE0-D3(BJ)": 13.47, "r²SCAN-D4": 13.51, "B2GP-PLYP-D3(BJ)": 13.55, "CCSD(T)": 13.64}, {"member": "e⁻ + SiMe2(OSiMe3) → SiMe2⁺ + OSiMe3 + 2 e⁻ (X = Me)", "ωB97M-V": 12.15, "PBE0-D3(BJ)": 12.15, "r²SCAN-D4": 12.15, "B2GP-PLYP-D3(BJ)": 12.33, "CCSD(T)": 12.46}, {"member": "e⁻ + SiF2(OSiMe3) → SiF2⁺ + OSiMe3 + 2 e⁻ (X = F)", "ωB97M-V": 14.28, "PBE0-D3(BJ)": 14.34, "r²SCAN-D4": 14.3, "B2GP-PLYP-D3(BJ)": 14.47, "CCSD(T)": 14.53}, {"member": "e⁻ + SiCl2(OSiMe3) → SiCl2⁺ + OSiMe3 + 2 e⁻ (X = Cl)", "ωB97M-V": 13.34, "PBE0-D3(BJ)": 13.36, "r²SCAN-D4": 13.3, "B2GP-PLYP-D3(BJ)": 13.52, "CCSD(T)": 13.57}], "agreement": {"margin": 0.05, "all methods": {"on_each_member's_sign": {"agree": 4, "disagree": 0}, "on_each_pair's_order": {"agree": 5, "disagree": 0, "too_close_to_tell": 1}}, "PBE0-D3(BJ) against ωB97M-V": {"on_each_member's_sign": {"agree": 4, "disagree": 0}, "on_each_pair's_order": {"agree": 6, "disagree": 0}, "mean_difference": 0.0375, "mean_absolute_difference_as_percent_of_the_mean_size": 0.3, "mean_absolute_difference_in_changes_between_members_as_percent_of_their_mean_size": 3.9}, "r²SCAN-D4 against ωB97M-V": {"on_each_member's_sign": {"agree": 4, "disagree": 0}, "on_each_pair's_order": {"agree": 6, "disagree": 0}, "mean_difference": 0.0225, "mean_absolute_difference_as_percent_of_the_mean_size": 0.3, "mean_absolute_difference_in_changes_between_members_as_percent_of_their_mean_size": 7.3}, "B2GP-PLYP-D3(BJ) against ωB97M-V": {"on_each_member's_sign": {"agree": 4, "disagree": 0}, "on_each_pair's_order": {"agree": 5, "disagree": 0, "too_close_to_tell": 1}, "mean_difference": 0.175, "mean_absolute_difference_as_percent_of_the_mean_size": 1.3, "mean_absolute_difference_in_changes_between_members_as_percent_of_their_mean_size": 1.9}, "CCSD(T) against ωB97M-V": {"on_each_member's_sign": {"agree": 4, "disagree": 0}, "on_each_pair's_order": {"agree": 6, "disagree": 0}, "mean_difference": 0.258, "mean_absolute_difference_as_percent_of_the_mean_size": 1.9, "mean_absolute_difference_in_changes_between_members_as_percent_of_their_mean_size": 3.9}}}, {"quantity": "the threshold at 0 K of dissociative attachment, with the electron on what remains, in eV", "methods_and_checks": ["A threshold is the least energy that an electron has to bring for the parts at rest, with no barrier or resonance calculated, and a negative one means that the step gives out energy. Single points in PySCF, in a triple-zeta basis with diffuse functions (quadruple zeta for CCSD(T)), on ωB97X-D3(BJ) structures, with a shared spin–orbit shift and, unless the value is vertical, zero-point energy. A member may never have been made. Each ion has the lowest form that any start reached. Other isomers weren't searched for, and may lie lower. Thresholds of attachment aren't checked against measurements."], "members": [{"member": "e⁻ + SiH2(OSiMe3) → SiH2⁻ + OSiMe3 (X = H)", "ωB97M-V": 3.38, "PBE0-D3(BJ)": 3.29, "r²SCAN-D4": 3.26, "B2GP-PLYP-D3(BJ)": 3.62, "CCSD(T)": 3.47}, {"member": "e⁻ + SiMe2(OSiMe3) → SiMe2⁻ + OSiMe3 (X = Me)", "ωB97M-V": 4.09, "PBE0-D3(BJ)": 4.03, "r²SCAN-D4": 4.01, "B2GP-PLYP-D3(BJ)": 4.28, "CCSD(T)": 4.16}, {"member": "e⁻ + SiF2(OSiMe3) → SiF2⁻ + OSiMe3 (X = F)", "ωB97M-V": 3.28, "PBE0-D3(BJ)": 3.27, "r²SCAN-D4": 3.35, "B2GP-PLYP-D3(BJ)": 3.56, "CCSD(T)": 3.51}, {"member": "e⁻ + SiCl2(OSiMe3) → SiCl2⁻ + OSiMe3 (X = Cl)", "ωB97M-V": 2.64, "PBE0-D3(BJ)": 2.6, "r²SCAN-D4": 2.63, "B2GP-PLYP-D3(BJ)": 2.85, "CCSD(T)": 2.78}], "agreement": {"margin": 0.05, "all methods": {"on_each_member's_sign": {"agree": 4, "disagree": 0}, "on_each_pair's_order": {"agree": 5, "disagree": 1}}, "PBE0-D3(BJ) against ωB97M-V": {"on_each_member's_sign": {"agree": 4, "disagree": 0}, "on_each_pair's_order": {"agree": 5, "disagree": 0, "too_close_to_tell": 1}, "mean_difference": -0.05, "mean_absolute_difference_as_percent_of_the_mean_size": 1.5, "mean_absolute_difference_in_changes_between_members_as_percent_of_their_mean_size": 5.8}, "r²SCAN-D4 against ωB97M-V": {"on_each_member's_sign": {"agree": 4, "disagree": 0}, "on_each_pair's_order": {"agree": 5, "disagree": 1}, "mean_difference": -0.035, "mean_absolute_difference_as_percent_of_the_mean_size": 2.1, "mean_absolute_difference_in_changes_between_members_as_percent_of_their_mean_size": 14.4}, "B2GP-PLYP-D3(BJ) against ωB97M-V": {"on_each_member's_sign": {"agree": 4, "disagree": 0}, "on_each_pair's_order": {"agree": 6, "disagree": 0}, "mean_difference": 0.23, "mean_absolute_difference_as_percent_of_the_mean_size": 6.9, "mean_absolute_difference_in_changes_between_members_as_percent_of_their_mean_size": 6.7}, "CCSD(T) against ωB97M-V": {"on_each_member's_sign": {"agree": 4, "disagree": 0}, "on_each_pair's_order": {"agree": 5, "disagree": 0, "too_close_to_tell": 1}, "mean_difference": 0.133, "mean_absolute_difference_as_percent_of_the_mean_size": 4.0, "mean_absolute_difference_in_changes_between_members_as_percent_of_their_mean_size": 11.9}}}]}